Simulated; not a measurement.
{"formula": "NaLi2SbCl8", "space_group": "P-1", "property": "band gap", "method": {"name": "HSE06, without phonons or spin–orbit coupling, but for the values that name the coupling", "program": "dft", "known_error": "In our tests on 31 oxides and halides of Zn, Cd, Ga, In, Ge, Sn or Sb, HSE06's gap was nearly always narrower than the measured one, by 0.55 eV on average."}, "notes": ["HSE06's band edges were sought on its k-mesh, at points where the ground state's bands lie at or near their edges, and where its own levels pointed to a narrower gap. So a place that symmetry doesn't fix is usually taken from those bands, and is only rough.", "The change that spin–orbit coupling makes to the gap is from HSE06 made self-consistent with it.", "Coordinates of k are in the reciprocal axes of the conventional cell."], "caution": "The crystal's structure or ground state is in some doubt; see the notes after the results.", "values": {"band_gap_eV": 2.41, "gap_type": "indirect", "valence_top_at": "near k = (0.27, 0, −0.51)", "conduction_bottom_at": "Γ", "least_direct_gap_eV": 2.48, "least_direct_gap_at": "Γ", "band_gap_with_spin_orbit_eV": 2.42, "least_direct_gap_with_spin_orbit_eV": 2.47}, "structure": {"cell": {"a": 6.276, "b": 7.389, "c": 7.44, "alpha": 65.73, "beta": 90.03, "gamma": 73.6}, "sites": [["Na", "1a", 0, 0, 0], ["Li", "2i", 0.5127, 0.5057, 0.8019], ["Sb", "1g", 0, 0.5, 0.5], ["Cl", "2i", 0.2355, 0.7238, 0.4004], ["Cl", "2i", 0.2305, 0.3047, 0.817], ["Cl", "2i", 0.2377, 0.2777, 0.3749], ["Cl", "2i", 0.3022, 0.7551, 0.8929]], "relaxed_in": "r²SCAN+rVV10", "starting_structure": "a calculated one from the Alexandria database"}, "ground_state": {"method": "r²SCAN+rVV10", "program": "dft", "energy_above_hull_meV_per_atom": 69, "band_gap_eV": 1.59, "band_gap_with_spin_orbit_eV": 1.6, "magnetic_order": "none"}, "notes_on_the_results": {"notes": ["The remaining notes are on the crystal's structure and ground state.", "The crystal's relaxation moved far from the starting structure."]}, "run_times": {"this_property": ["HSE06 single point with band energies, 2 runs (12 atoms): 12 s (12 k-points, bands at 1 k-point) and 25 s (36 k-points, bands at 7 k-points) on 16 vCPUs (Intel Xeon).", "HSE06+SOC single point with band energies (12 atoms, 12 k-points, bands at 1 k-point): 40 s on 16 vCPUs (Intel Xeon).", "Together these used 21 vCPU-minutes."]}}